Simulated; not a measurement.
{"formula": "La2Ni3Si5", "space_group": "Ibam", "property": "electric field gradients and quadrupole couplings", "method": {"name": "r²SCAN", "program": "our DFT code", "known_error": "In our tests on 74 crystals, 83 quadrupole couplings of various elements lay typically 10% from the measured ones, and within 25% four times in five, though small ones can be far off."}, "notes": ["The gradients are for atoms at rest. Vzz is the tensor's principal value of largest size. A coupling is the size of eQVzz/h, for the isotope's tabulated quadrupole moment Q (Stone, IAEA, INDC(NDS)-0833, 2021). A site's number counts its element's sites in the structure's order."], "caution": "Some of these results are doubtful; see the notes after them.", "values": {"sites": {"La": {"Vzz_1e21_V_per_m2": 4.53, "asymmetry": 0.54, "Vzz_axis": "at 63° to its shortest bond (to Si)", "isotope": "139La", "quadrupole_coupling_size_MHz": 22.5, "highest_NQR_line_MHz": 4.68}, "Ni1": {"Vzz_1e21_V_per_m2": 1.66, "asymmetry": 0.26, "isotope": "61Ni", "quadrupole_coupling_size_MHz": 6.49, "highest_NQR_line_MHz": 3.28}, "Ni2": {"Vzz_1e21_V_per_m2": -0.77, "asymmetry": 0.24, "isotope": "61Ni", "quadrupole_coupling_size_MHz": 3.01, "highest_NQR_line_MHz": 1.52}, "Si1": {"Vzz_1e21_V_per_m2": -3.52, "asymmetry": 0.18}, "Si2": {"Vzz_1e21_V_per_m2": -4.38, "asymmetry": 0.11}, "Si3": {"Vzz_1e21_V_per_m2": -2.71, "asymmetry": 0.14}}}, "structure": {"cell": {"a": 9.748, "b": 11.497, "c": 5.807}, "sites": [["La", "8j", 0.2416, 0.3714, 0], ["Ni", "4a", 0, 0, 0.25], ["Ni", "8j", 0.1127, 0.6309, 0], ["Si", "4b", 0.5, 0, 0.25], ["Si", "8g", 0, 0.2431, 0.25], ["Si", "8j", 0.1399, 0.1116, 0]], "relaxed_in": "r²SCAN", "starting_structure": "a calculated one from the Alexandria database"}, "ground_state": {"method": "r²SCAN", "program": "our DFT code", "energy_above_hull_meV_per_atom": 0, "magnetic_order": "none"}, "notes_on_the_results": {"notes": ["The gradient at Ni1 and Ni2 is less sure than the known error says. In our repeats of gradients over 0.3 × 10²¹ V/m² that passed our other checks, our DFT code's and VASP's sizes differed by over a quarter at 17 of 48 sites of Ni and 12 of 44 of Ir, against 4% of all others.", "At Ni1, Ni2, Si1, Si2 and Si3, a coarser mesh of k-points may change the gradient by up to a quarter, or by 0.04 × 10²¹ V/m² where it is small."]}, "run_times": {"this_property": ["Our DFT code, r²SCAN single point with electric field gradients, 2 runs (20 atoms): 17 s (288 k-points) and 29 s (576 k-points) on 16 vCPUs (AMD EPYC)."]}}